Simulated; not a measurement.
{"formula": "MnHCl3", "space_group": "P-1", "property": "orbital make-up of the electronic states", "method": {"name": "r²SCAN+U+rVV10 (U = 1.7 eV on Mn), with Löwdin's projections of the states", "program": "our DFT code", "known_error": "In our tests on eleven compounds of Cr to Ni, VASP's U, which acts on other orbitals than our DFT code's, gave the d states 1 to 9 points more of the valence edge, in one made the lowest empty state another band's, and moved the d states' centre up by up to 0.4 eV and the anion's p down by up to 0.6 in the five where those were compared, while another choice of orbitals often changes a share by 10 to 60% of itself."}, "notes": ["Our DFT code projects the states on free atoms' orbitals, made orthogonal by Löwdin's method, and our own script averages over energy, so counts and shares are approximate.", "A shell's centre is the mean energy of the middle 80% of its filled states, over all its element's atoms, and its marks are the means around their 10% and 90% points. Its count includes its share of the bonds, so a formally empty shell has one too.", "Energies are from the valence-band top, and states are counted down to −12 eV, or −17 for Cl 3p. A shell may have gaps between its marks, so its centre is a mean and needn't be a level. Weight in a distant band can pull a mark far out, and the centre too.", "The U lowers the filled states of the shell that it acts on and raises the empty ones, so these figures depend on its size.", "The shares of the highest filled and the lowest empty state are means over any states that are degenerate with them. Those within 0.3 eV can differ, since a flatter band nearby can outweigh that state.", "The rest of the states lies in shells that aren't named, such as most elements' outer s, or in no orbital, as between the atoms. Most metals' empty p shells aren't projected on, so their neighbours' counts and shares take in part of that weight.", "The remaining notes are on the crystal's structure and ground state.", "In our tests on five chlorides and bromides, the gap in r²SCAN with a U was up to 1.5 eV too narrow.", "r²SCAN+U+rVV10 can choose the wrong magnetic order, or give one to a crystal that really has none."], "caution": "The crystal's structure or ground state is in some doubt; see the notes after the results.", "structure": {"cell": {"a": 3.663, "b": 7.065, "c": 8.661, "alpha": 71.65, "beta": 87.46, "gamma": 76.67}, "sites": [["Mn", "2i", 0.182, 0.1903, 0.3327], ["H", "2i", 0.2963, 0.3532, 0.9183], ["Cl", "2i", 0.1368, 0.2139, 1.0197], ["Cl", "2i", 0.1996, 0.0809, 0.6412], ["Cl", "2i", 0.4309, 0.5562, 0.7053]], "relaxed_in": "r²SCAN+U+rVV10 (U = 1.7 eV on Mn)", "starting_structure": "a calculated one from the Alexandria database"}, "values": {"filled_shells": {"Mn 3d": {"electrons_per_atom": 5.2, "centre_eV": -2.91, "lower_mark_eV": -4.3, "upper_mark_eV": -0.8}, "H 1s": {"electrons_per_atom": 0.4, "centre_eV": -6.32, "lower_mark_eV": -6.5, "upper_mark_eV": -5.0}, "Cl 3p": {"electrons_per_atom": 5.5, "centre_eV": -2.67, "lower_mark_eV": -5.1, "upper_mark_eV": -1.1}}, "shares_within_0.3_eV_of_the_valence_band_top_percent": {"Cl 3p": 65, "Mn 3d": 34, "the rest": 1}, "shares_within_0.3_eV_of_the_conduction_band_bottom_percent": {"Mn 3d": 87, "Cl 3p": 3, "H 1s": 1, "the rest": 9}, "shares_of_the_highest_filled_state_percent": {"Cl 3p": 68, "Mn 3d": 32}, "shares_of_the_lowest_empty_state_percent": {"Mn 3d": 87, "Cl 3p": 2, "the rest": 12}}, "ground_state": {"method": "r²SCAN+U+rVV10", "program": "our DFT code", "energy_above_hull_meV_per_atom": 26, "magnetic_order": "antiferromagnetic"}, "notes_on_the_results": {"notes": ["The remaining notes are on the crystal's structure and ground state.", "The crystal's relaxation moved far from the starting structure."]}, "run_times": {"this_property": ["Our DFT code, r²SCAN+U+rVV10 single point with density of states (20 atoms, 63 k-points, 525-point k-mesh for the density of states, spin-polarised): 1.8 min on 16 vCPUs (Intel Xeon)."]}}